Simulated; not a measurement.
{"formula": "NdRu2P2", "space_group": "I4/mmm", "property": "surface energy and work function", "of": {"face": "(1 0 3)", "termination": "Ru, with P at 0.44 Å beneath it as cut"}, "method": {"name": "r²SCAN on a slab", "program": "our DFT code", "known_error": "In our r²SCAN tests, work functions were 0.2 eV too low on average and up to 0.7 (37 faces of 16 crystals), and five elements' mean surface energies within 21% of measurement; compounds' are untested."}, "notes": ["The surface stress is rough: in our test on one face of a metal, it went from 0.8 to 1.9 N/m with the mesh and the thickness.", "The cut breaks 18.7 Nd–Ru (3.29 Å), 12.5 Nd–P (3.19 Å), 6.2 Ru–P (2.32 Å) and 6.2 Ru–Ru (2.85 Å) bonds per nm², for the two new faces together.", "The slab is bare and stoichiometric. A learned potential (PET-OMat) chose its cut and starting positions, from which r²SCAN relaxed it. A reconstruction may have been missed, and no other thickness was tried.", "The remaining notes are on the crystal's structure and ground state.", "Nd is calculated as trivalent, with its 4f electrons held in the core, so their moment and levels are left out. Its PAW file is pslibrary's, regenerated with an added f projector that was set by agreement with VASP."], "values": {"surface_energy_J_per_m2": 1.38, "work_function_eV": 4.07, "tensile_surface_stress_averaged_over_directions_N_per_m": 1.6, "outer_atoms_move_out_from_slab_middle_A": {"Ru": -0.19}}, "structure": {"cell": {"a": 4.027, "c": 10.419}, "sites": [["Nd", "2a", 0, 0, 0], ["Ru", "4d", 0, 0.5, 0.25], ["P", "4e", 0, 0, 0.3611]], "relaxed_in": "r²SCAN", "starting_structure": "a calculated one from the Materials Project", "slab": {"atoms": 30, "thickness_A": 15.8, "surface_cell": {"a": 4.03, "b": 8.23, "gamma": 104.2}}}, "ground_state": {"method": "r²SCAN", "program": "our DFT code", "energy_above_hull_meV_per_atom": 0, "magnetic_order_without_4f_moments": "none"}, "run_times": {"this_property": ["The learned potential PET-OMat, first guess at the structure, which DFT may not use (5 atoms): 10 s on 4 vCPUs (Intel Xeon).", "The learned potential PET-OMat, screening and relaxations of candidate slabs, 3 runs (at most 112 atoms): from 49 s (1 face) to 2.1 min (12 faces) on 16 vCPUs (AMD EPYC), summing to 3.9 min.", "Our DFT code, r²SCAN relaxation in a fixed cell, 4 runs (cell with vacuum): from 19 s (15 atoms, 81 k-points, 5 steps) to 84 s (30 atoms, 45 k-points, 9 steps) on 16 vCPUs (AMD EPYC), summing to 2.9 min.", "Our DFT code, r²SCAN single point, 4 runs: from 43 s (5 atoms, 2,548 k-points) to 63 s (5 atoms, 2,450 k-points) on 4 vCPUs (AMD EPYC), summing to 3.8 min.", "Our DFT code, r²SCAN single point, 4 runs: from 29 s (20 atoms, 196 k-points, cell with vacuum) to 76 s (30 atoms, 98 k-points, cell with vacuum) on 16 vCPUs (AMD EPYC), summing to 3.3 min.", "Together these used 2.9 vCPU-hours.", "These runs were for 4 cuts of its faces together."]}}